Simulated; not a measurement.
{"formula": "In2AlCrO6", "space_group": "R3", "property": "magnetic ground state among collinear orders", "method": {"name": "r²SCAN+U (U = 1 eV on Cr)", "program": "dft", "known_error": "On oxides and halides with a U in our tests, it told rightly whether a magnet has a net moment or is an antiferromagnet in 158 of 184, missed measured ordered moments by 0.3 μB on average, and gave an order to 10 of 11 that really have none. Its competing phases and elements may have used one too. Put on one zero, their energies agreed within 0.13 meV per atom in nine of ten, but about one magnetic run in fifty ended in another state."}, "notes": ["The moments are spins alone, and a site's is that within a sphere whose radius is about 0.4 of its atom's shortest bond.", "In our tests on oxides, the gap in r²SCAN with a U missed measured ones by 0.5 eV on average, and was about as often too wide as too narrow."], "caution": "Some of these results are doubtful; see the notes after them.", "values": {"magnetic_order": "ferromagnetic", "kind_of_order_is_decided_in_this_method": false, "net_moment_μB_per_formula_unit": 3.0, "magnetisation_T": 0.33, "site_moments_μB": {"Cr": 2.44}, "list_of_orders": [{"order": "spins opposed in 2/3 of the Cr–Cr pairs at 5.20 Å and 1/3 at 5.43 Å", "energy_meV_per_magnetic_atom": -0.3}, {"order": "parallel spins", "energy_meV_per_magnetic_atom": 0}, {"order": "spins opposed in 2/3 of the Cr–Cr pairs at 5.20 Å and 2/3 at 5.43 Å", "energy_meV_per_magnetic_atom": 0.0}, {"order": "spins opposed in none of the Cr–Cr pairs at 5.20 Å and all at 5.43 Å", "energy_meV_per_magnetic_atom": 1.0}]}, "structure": {"cell": {"a": 5.201, "c": 13.564}, "sites": [["In", "3a", 0, 0, 0], ["In", "3a", 0, 0, 0.5], ["Al", "3a", 0, 0, 0.2175], ["Cr", "3a", 0, 0, 0.7161], ["O", "9b", 0.0572, 0.3388, 0.2875], ["O", "9b", 0.0652, 0.7106, 0.7908]], "relaxed_in": "r²SCAN+U (U = 1 eV on Cr)", "starting_structure": "a calculated one from the Alexandria database"}, "ground_state": {"method": "r²SCAN+U", "program": "dft", "energy_above_hull_meV_per_atom": 53}, "notes_on_the_results": {"notes": ["By their coarse meshes of k-points, the list's energies can be several meV off.", "The magnetic order is undecided, since the lowest states are too close to rank with confidence. One of them has opposed spins and no net moment, and the values are for another.", "No state is clearly lower than this one, of those found from five collinear starts. The list's distances and energies, per Cr, are from rougher runs with fewer k-points, on the structure relaxed from parallel spins. With the full k-points, and relaxed only where that promised a gain, the best other state lies 0.3 meV per Cr lower. That is so slight that parallel spins are shown by convention. The gap depends on the order: in r²SCAN+U and on the same k-points, another state, with opposed spins and no net moment, has a gap that is 0.16 eV wider. The list leaves out the state without moments, which lies at +3276."]}}